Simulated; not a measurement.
{"formula": "Mg3ZrNi8", "space_group": "R3m", "property": "relaxed structure and formation energy", "method": {"name": "r²SCAN", "program": "dft", "known_error": "On alloys and other crystals with few anions or none in our tests, it missed measured formation enthalpies by 0.05 eV per atom and volumes by 1.5% on average. Its competing phases and elements may have used any of our builds. Put on one zero, their energies agreed within 0.13 meV per atom in nine of ten, but about one magnetic run in fifty ended in another state."}, "notes": ["A learned potential took the relaxation's first steps, and DFT finished it. No distortion of lower symmetry was looked for, except any that an order of spins or orbitals brings, so the crystal may be unstable against one.", "The hull is built from a list of measured and predicted phases of these elements, in the same method. Most of those were relaxed by a learned potential and then loosely by DFT, which in a few left the potential's cell as it was.", "In our tests the cohesive energies of 22 transition metals missed by 0.4 eV per atom on average, and a compound carries its elements' errors in proportion.", "The states at the Fermi level are averaged over about 0.1 eV.", "A label such as Mg1 counts that element's sites, in the structure's order.", "The formation energy is relative to hcp Mg, ω-Zr (lower in r²SCAN than its usual form) and ferromagnetic fcc Ni.", "Our list of phases has no other structure of this formula, so none was compared."], "structure": {"cell": {"a": 4.789, "c": 23.519}, "sites": [["Mg", "3a", 0, 0, 0], ["Mg", "3a", 0, 0, 0.1224], ["Mg", "3a", 0, 0, 0.4924], ["Zr", "3a", 0, 0, 0.6191], ["Ni", "3a", 0, 0, 0.3086], ["Ni", "3a", 0, 0, 0.8082], ["Ni", "9b", 0.1654, 0.8346, 0.8918], ["Ni", "9b", 0.1665, 0.8335, 0.3912]], "relaxed_in": "r²SCAN", "before_relaxation": {"source": "a calculated one from the Alexandria database", "space_group": "R3m", "cell": {"a": 4.847, "c": 23.679}, "sites": [["Mg", "3a", 0, 0, 0], ["Mg", "3a", 0, 0, 0.1223], ["Mg", "3a", 0, 0, 0.4926], ["Zr", "3a", 0, 0, 0.6195], ["Ni", "3a", 0, 0, 0.3086], ["Ni", "3a", 0, 0, 0.8084], ["Ni", "9b", 0.1656, 0.8344, 0.892], ["Ni", "9b", 0.1666, 0.8334, 0.3913]]}}, "values": {"formation_energy_eV_per_atom": -0.271, "energy_above_hull_meV_per_atom": 4, "cohesive_energy_eV_per_atom": 4.27, "band_gap_eV": 0.0, "states_at_fermi_level_per_eV_per_atom": 0.73, "unenhanced_sommerfeld_coefficient_mJ_per_K2_per_mol_of_atoms": 1.72, "density_g_per_cm3": 6.76, "volume_Å3_per_atom": 12.98, "magnetic_order": "none", "dimensions_of_bonding": 3, "is_polar": true, "nearest_neighbours_Å": {"Ni–Ni": 2.38, "Mg–Ni": 2.75, "Zr–Ni": 2.79}, "neighbours": {"Mg1": "12 Ni (6 at 2.75, 3 at 2.83 and 3 at 2.89 Å), 1 Mg at 2.88 Å and 3 Zr at 2.98 Å", "Mg2": "12 Ni (3 at 2.79, 3 at 2.80 and 6 at 2.84 Å) and 4 Mg (1 at 2.88 and 3 at 2.90 Å)", "Mg3": "12 Ni (3 at 2.75, 3 at 2.80 and 6 at 2.85 Å), 3 Mg at 2.90 Å and 1 Zr at 2.98 Å", "Zr": "12 Ni (6 at 2.79, 3 at 2.82 and 3 at 2.84 Å) and 4 Mg at 2.98 Å", "Ni1": "6 Ni (3 at 2.38 and 3 at 2.41 Å), 3 Zr at 2.82 Å and 3 Mg at 2.83 Å [icosahedron]", "Ni2": "6 Ni (3 at 2.40 and 3 at 2.41 Å) and 6 Mg at 2.80 Å [icosahedron]", "Ni3": "6 Ni (2 at 2.38, 1 at 2.40 and 3 at 2.41 Å), 2 Zr at 2.79 Å and 4 Mg (1 at 2.79, 2 at 2.85 and 1 at 2.89 Å) [icosahedron]", "Ni4": "6 Ni at 2.38 to 2.41 Å, 5 Mg (3 at 2.75 and 2 at 2.84 Å) and 1 Zr at 2.84 Å [icosahedron]"}, "lowest_mixture_of_other_formulas": [{"formula": "MgNi2", "space_group": "P6_3/mmc", "share_of_atoms": 0.5, "formation_energy_eV_per_atom": -0.167, "structure_is_from": "the Materials Project"}, {"formula": "MgZrNi4", "space_group": "F-43m", "share_of_atoms": 0.5, "formation_energy_eV_per_atom": -0.383, "structure_is_by_analogy": true}], "energy_above_that_mixture_meV_per_atom": 4}, "notes_on_the_results": {"notes": ["The relaxed crystal is itself among the listed phases, one from Alexandria.", "Weak moments appear on a coarse mesh of k-points, but not on the finest."]}, "run_times": {"relaxation_and_ground_state": ["The learned potential PET-OMat, first guess at the structure, which DFT may not use (12 atoms): 12 s on 4 vCPUs (Intel Xeon).", "r²SCAN single point, 20 runs: from 10 s (12 atoms, 64 k-points, spin-polarised) to 3.6 min (12 atoms, 784 k-points, spin-polarised) on 4 vCPUs, summing to 17 min.", "r²SCAN single point, 8 runs (spin-polarised): from 13 s (12 atoms, 242 k-points, light settings) to 1.7 min (24 atoms, 128 k-points, light settings) on 16 vCPUs (AMD EPYC), summing to 4.7 min.", "r²SCAN relaxation (12 atoms, 256 k-points, spin-polarised, 5 steps): 1.7 min on 4 vCPUs (Intel Xeon Platinum 8259CL).", "r²SCAN single point with band energies (12 atoms, 256 k-points, bands at 154 k-points): 37 s on 4 vCPUs (Intel Xeon 6975P-C).", "Together these used 2.6 vCPU-hours."]}}